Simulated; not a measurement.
{"material": "amorphous Si₈₂Mg₁₈ oxide", "family": "silicate glasses and oxynitrides", "design": {"base": "Si", "second": "Mg", "second_percent": 18, "third": null, "third_percent": 0, "fourth": null, "fourth_percent": 0, "nitrogen": 0}, "nominal_atomic_percent": {"Mg": 6.38, "O": 64.54, "Si": 29.08}, "method": "One cell of this glass, which learned potentials quenched from the melt and DFT then relaxed. One cell's values scatter about the glass's. Springs kept the hot anions from pairing. So fast a quench leaves more disorder than a real glass has, and the composition may really crystallise or unmix. VASP then calculated the cells in r²SCAN+rVV10 at one k-point, without spin. A learned potential proposes how the ions follow a strain or a field, and directions in which it slides are pinned. That can leave one cell's modulus a fifth too high. The moduli are Voigt's averages, an upper bound. Neighbours are counted within 1.32 times the cation's usual distance to its three nearest anions, and their means are over the cations. The mean bond length averages each kind of bond's median. The formation energy is from the elements' crystals and molecules, with no correction. The electrons' responses are plain r²SCAN's. The spectrum is of independent electrons on a finer mesh, with the empty bands raised by HSE06's shift. Tauc's line is fitted where α is 30,000 to 200,000 per cm, and no gap is given where it ends well below the cells' lowest transitions. The index is at 633 nm, from ε∞ in a finite field, with that spectrum's dispersion.", "check_against_measurements": {"summary": "Against measurements on dense films and bulk glasses of oxides and oxynitrides, this method's mean error, and its root-mean-square error in a change, were: density 1% low and 5% (45 cases); Young's modulus 18% low and 21% (29 cases); index 1% high and 3% (34 cases); dielectric constant κ 3% low and 37% (76 cases); Tauc gap 13% low and 23% (31 cases, and 1 with no value). Over amorphous materials of all sorts, they were 1% high and 2% for 50 bond lengths, and 1% high and 13% for 53 coordination numbers. No formation energy or thermal conductivity was compared.", "properties": {"density": {"bar": "met", "least_change_taken_as_resolved": "12%"}, "Young's modulus": {"bar": "missed, with an error in a change of 21% (23% among films), against a bar of 11% and 64% for predicting no change", "least_change_taken_as_resolved": "26%"}, "refractive index": {"bar": "missed, with an error in a change of 4.1% among films, against a bar of 3.5% and 19% for predicting no change", "least_change_taken_as_resolved": "7%"}, "dielectric constant κ": {"bar": "missed, with an error in a change of 37% (45% among films), against a bar of 15% and 90% for predicting no change", "least_change_taken_as_resolved": "57%"}, "Tauc gap": {"bar": "missed, with an error in a change of 23%, against a bar of 9% and 39% for predicting no change", "least_change_taken_as_resolved": "26%"}, "mean bond length": {"bar": "missed, with an error in a change of 2.7% among films, against a bar of 2% and 22% for predicting no change", "least_change_taken_as_resolved": "4%"}, "mean coordination number": {"bar": "missed, with an error in a change of 13% (15% among films), against a bar of 10% and 69% for predicting no change", "least_change_taken_as_resolved": "17%"}}}, "atoms_in_the_cell": {"Mg": 6, "O": 64, "Si": 29}, "density_g_per_cm3": 2.268, "youngs_modulus_gpa": 68.455, "mean_coordination": 4.086, "mean_bond_length_angstrom": 1.699, "formation_energy_ev_per_atom": -2.97, "static_dielectric_constant": 4.303, "refractive_index": 1.481, "tauc_gap_ev": 6.976, "bulk_modulus_gpa": 45.693, "shear_modulus_gpa": 27.375, "electronic_dielectric_constant": 2.17, "hse06_gap_between_levels_at_gamma_ev": 6.041, "failures": [], "structure_from_the_learned_potential": {"cubic_cell_side_angstrom": 11.334, "positions_angstrom": {"Mg": [[4.738, 5.125, 3.123], [2.473, 10.447, 6.138], [8.48, 6.855, 8.533], [1.79, 1.179, 4.845], [3.378, 2.319, 1.849], [5.051, 2.739, 10.158]], "O": [[0.283, 4.468, 3.365], [9.302, 3.14, 6.233], [10.038, 9.14, 4.814], [11.044, 8.425, 0.56], [7.082, 8.125, 2.445], [5.385, 4.991, 10.558], [9.446, 5.388, 7.448], [5.261, 9.477, 3.88], [1.953, 7.737, 8.118], [8.608, 3.92, 0.131], [6.486, 7.26, 0.061], [9.16, 7.556, 6.621], [4.943, 3.103, 2.924], [6.858, 2.366, 10.265], [2.141, 4.089, 6.505], [2.882, 6.57, 6.008], [0.575, 8.705, 3.104], [8.941, 3.341, 8.945], [2.462, 4.074, 1.617], [6.818, 5.983, 8.499], [4.08, 11.091, 2.128], [8.414, 9.899, 6.79], [4.903, 3.936, 8.423], [1.662, 6.9, 1.635], [9.577, 7.809, 9.699], [4.635, 1.8, 6.768], [4.225, 6.462, 8.627], [8.471, 9.05, 0.404], [8.003, 0.969, 6.049], [3.751, 10.478, 10.933], [9.015, 4.448, 2.651], [3.635, 1.811, 11.308], [4.523, 1.018, 9.17], [2.842, 4.907, 4.038], [2.009, 0.273, 9.552], [9.407, 1.511, 10.738], [3.487, 0.02, 4.669], [5.955, 9.755, 0.754], [7.387, 8.379, 4.919], [0.292, 6.487, 6.423], [8.636, 0.317, 8.624], [4.616, 4.394, 5.87], [10.262, 10.342, 10.304], [6.631, 5.028, 1.583], [0.734, 10.939, 4.584], [6.817, 3.246, 6.898], [11.298, 3.75, 7.787], [5.925, 0.728, 3.617], [1.602, 0.793, 6.833], [5.404, 6.754, 3.949], [3.843, 10.499, 7.394], [7.3, 2.507, 1.963], [3.621, 8.598, 1.345], [2.0, 2.617, 8.7], [2.746, 7.114, 10.633], [6.296, 11.218, 7.645], [1.316, 8.776, 5.725], [1.901, 5.253, 8.909], [2.01, 2.432, 3.47], [11.076, 1.04, 8.723], [7.212, 2.888, 4.424], [9.763, 5.734, 4.749], [4.318, 6.149, 1.281], [10.473, 6.615, 2.36]], "Si": [[5.213, 3.294, 6.934], [4.775, 0.382, 7.665], [2.695, 6.661, 9.098], [3.405, 0.571, 10.292], [3.125, 5.017, 5.631], [0.27, 9.456, 4.494], [8.709, 8.817, 5.674], [0.25, 7.693, 1.882], [7.044, 8.573, 0.914], [9.839, 8.855, 10.847], [4.68, 10.982, 3.681], [4.373, 9.976, 0.975], [9.888, 0.421, 9.637], [6.287, 2.259, 3.229], [3.051, 7.17, 0.881], [1.524, 3.974, 8.007], [1.804, 3.978, 3.044], [5.768, 5.899, 0.519], [1.318, 1.143, 8.368], [1.61, 7.405, 6.567], [5.438, 5.446, 8.95], [10.24, 5.294, 3.248], [6.196, 8.116, 3.821], [7.837, 11.294, 7.298], [10.052, 6.267, 6.217], [7.84, 2.548, 5.856], [7.921, 3.955, 1.578], [9.72, 3.788, 7.657], [8.374, 2.723, 10.353]]}}, "structure_relaxed_by_dft": {"cubic_cell_side_angstrom": 11.325, "positions_angstrom": {"Mg": [[4.732, 5.117, 3.117], [2.451, 10.444, 6.126], [8.478, 6.846, 8.531], [1.81, 1.19, 4.842], [3.363, 2.334, 1.836], [5.028, 2.75, 10.145]], "O": [[0.285, 4.481, 3.369], [9.287, 3.154, 6.22], [10.028, 9.134, 4.824], [11.058, 8.436, 0.564], [7.061, 8.095, 2.44], [5.377, 4.985, 10.546], [9.449, 5.382, 7.461], [5.277, 9.47, 3.885], [1.944, 7.741, 8.118], [8.597, 3.911, 0.122], [6.481, 7.253, 0.051], [9.165, 7.553, 6.636], [4.936, 3.101, 2.908], [6.834, 2.366, 10.251], [2.161, 4.088, 6.509], [2.883, 6.573, 6.004], [0.574, 8.706, 3.11], [8.941, 3.314, 8.933], [2.464, 4.094, 1.606], [6.818, 5.969, 8.485], [4.093, 11.078, 2.13], [8.362, 9.879, 6.777], [4.886, 3.936, 8.411], [1.669, 6.902, 1.659], [9.591, 7.771, 9.707], [4.605, 1.808, 6.747], [4.218, 6.461, 8.623], [8.483, 9.025, 0.413], [8.0, 0.971, 6.024], [3.77, 10.472, 10.92], [9.01, 4.45, 2.645], [3.634, 1.809, 11.303], [4.504, 1.029, 9.15], [2.844, 4.904, 4.032], [2.005, 0.265, 9.551], [9.38, 1.491, 10.733], [3.488, 0.018, 4.668], [5.972, 9.755, 0.754], [7.392, 8.326, 4.91], [0.298, 6.471, 6.418], [8.635, 0.319, 8.593], [4.63, 4.403, 5.855], [10.25, 10.322, 10.276], [6.627, 5.019, 1.579], [0.747, 10.934, 4.604], [6.806, 3.228, 6.904], [11.299, 3.737, 7.757], [5.926, 0.731, 3.631], [1.608, 0.808, 6.835], [5.377, 6.738, 3.956], [3.827, 10.485, 7.38], [7.303, 2.497, 1.963], [3.641, 8.59, 1.346], [2.002, 2.62, 8.717], [2.741, 7.113, 10.635], [6.278, 11.24, 7.63], [1.308, 8.765, 5.721], [1.889, 5.257, 8.907], [2.013, 2.438, 3.458], [11.069, 1.048, 8.73], [7.19, 2.908, 4.421], [9.75, 5.739, 4.75], [4.319, 6.142, 1.285], [10.462, 6.623, 2.361]], "Si": [[5.202, 3.294, 6.922], [4.75, 0.39, 7.644], [2.688, 6.663, 9.099], [3.406, 0.569, 10.283], [3.134, 5.02, 5.624], [0.267, 9.454, 4.5], [8.696, 8.797, 5.675], [0.255, 7.694, 1.888], [7.048, 8.559, 0.912], [9.848, 8.838, 10.842], [4.686, 10.97, 3.685], [4.387, 9.97, 0.971], [9.874, 0.415, 9.624], [6.281, 2.26, 3.226], [3.053, 7.164, 0.891], [1.528, 3.971, 8.006], [1.801, 3.987, 3.035], [5.764, 5.892, 0.516], [1.318, 1.147, 8.373], [1.609, 7.399, 6.567], [5.432, 5.441, 8.938], [10.229, 5.301, 3.25], [6.187, 8.091, 3.825], [7.819, 11.291, 7.277], [10.046, 6.258, 6.222], [7.829, 2.554, 5.845], [7.918, 3.949, 1.574], [9.719, 3.778, 7.652], [8.356, 2.71, 10.34]]}}, "run_times": ["melt and quench on the learned potential PET-MAD-S 1.6 (with VASP's single points, to correct its pressure), 6 runs (99 to 101 atoms): 4,649 to 6,732 s each on 4 vCPUs (AMD EPYC).", "r²SCAN+rVV10 relaxation in VASP, 6 runs (99 to 101 atoms): 241 to 576 s each on 16 vCPUs (AMD EPYC, Intel Xeon).", "r²SCAN response to a field in VASP, 4 runs (99 to 101 atoms): 659 to 1,936 s each on 16 vCPUs (AMD EPYC, Intel Xeon).", "r²SCAN response to a field in VASP (again, by damped steps, as the Born charges had missed their sum rule), 3 runs (99 to 101 atoms): 1,239 to 2,144 s each on 16 vCPUs (AMD EPYC).", "r²SCAN+rVV10 force constants in VASP, 4 runs (99 to 101 atoms): 492 to 741 s each on 16 vCPUs (AMD EPYC).", "r²SCAN+rVV10 elastic constants in VASP, 6 runs (99 to 101 atoms): 661 to 1,291 s each on 16 vCPUs (AMD EPYC, Intel Xeon).", "HSE06 levels in VASP, 4 runs (99 to 101 atoms): 116 to 152 s each on 16 vCPUs (AMD EPYC).", "r²SCAN optical spectrum in VASP, 4 runs (99 to 101 atoms): 326 to 688 s each on 16 vCPUs (AMD EPYC, Intel Xeon)."]}